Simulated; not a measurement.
{"property": "capture of carriers at a defect's level", "host": "β-Ga₂O₃", "formula": "Ga2O3", "space_group": "C2/m", "defect": "S on a site of O", "symbol": "S_O", "level": "(+4/+3)", "lies_on": "site 1 of O's 3 kinds (3 Ga at a mean 1.91 Å in the crystal)", "series": ["Capture at the levels of S_O in β-Ga₂O₃", "Capture at the (+4/+3) level of S_O in β-Ga₂O₃, alone and with a neighbouring defect", "Capture at the (+4/+3) level of defects on a site of O in β-Ga₂O₃", "Capture at the (+4/+3) level of S on an anion's site, in several hosts"], "method": "Every value is calculated by DFT, and not measured, in our plane-wave PAW DFT code. Each is under its method's name: the screened hybrid HSE06; DD-r²SCAN, which is r²SCAN with a share of 1/ε∞ = 0.265 of unscreened exact exchange; the middle-range hybrid HISS; or plain r²SCAN, whose gap is too narrow. The cell has 170 sites, on r²SCAN's lattice, with one mean-value k-point and smooth cutoffs centred on 510 eV (HSE06 and HISS) and 540 eV (DD-r²SCAN and r²SCAN). Each charge's start came from a search of many sites, shapes and spins in r²SCAN and HSE06, on an earlier build. HSE06 relaxed those starts. To find two states that a downhill path joins, one charge's structure is then given the other charge and relaxed. Each method relaxed both states at those spins, and followed each along the line through the minima, with closed shells kept unpolarised. Lower electronic states were searched for at both minima's structures, and not at the other points. The points take a looser SCF tolerance than the default, which moved a test's energy by under 0.2 meV. Where the carrier leaves its orbital on the defect, the difference of the two curves is extended as a straight line. Levels have Kumagai and Oba's correction (Phys. Rev. B 89, 195205), and count from that method's own band edges. The ions beyond the cell are added, as a second vibration that a point charge displaces, to the relaxation energies, Huang–Rhys factors, light, barriers and cross-sections. Cross-sections follow Alkauskas, Yan and Van de Walle (Phys. Rev. B 90, 075202), on each method's anharmonic curves. All take HSE06's electron–phonon coupling with the bands within 26 meV of the edge, uncorrected for the cell's charge, and a point charge's Sommerfeld factor at HSE06's harmonic mean mass. That analysis is by our own code. There is no spin–orbit coupling, dispersion term, vibrational entropy or narrowing of the gap by vibrations.", "lab_check": {"result": "This kind missed most of the marks that were set before it was compared with measurements. Only its levels passed. The figures are HSE06's, mostly for Si, Ge and GaN, and no gate oxide or silicon nitride was checked.", "levels": "Passed in HSE06 and DD-r²SCAN, and missed in the other two. 55 of 57 were found, and missed by 0.13 eV on average (10% of the gap), and by up to 0.67. DD-r²SCAN's missed by 0.13, HISS's by 0.18 and r²SCAN's by 0.28. Differences within a host missed by 0.14 eV, which is 90% of their mean size, though those over 0.2 eV had the right sign in 93% of pairs. The only three in oxides (Ga₂O₃ and ZnO) were all about 0.4 eV too shallow (34 to 71% of their depth). HSE06's gaps of GaN and AlN are 8% too narrow, and the other hybrids' 5 to 16% too wide. Oxides' gaps may be further off.", "relaxation_energies": "Missed. 20 were too large by 0.17 eV on average (53% of the measured mean), as an offset and not a factor, and the other hybrids' were larger still. In GaN about 0.07 eV of that comes from how the measured ones are defined. Changes within a host were good to 28%, and those over 0.1 eV had the right sign in 96% of pairs. Ten phonon energies were 37% too low, largely as they leave out the ions beyond the cell.", "light": "Missed. All 16 energies were too low, by 0.45 eV on average (17%; DD-r²SCAN's missed by 12% and HISS's by 11%) and by up to 1.3 in ZnO, though changes over 0.2 eV within a host all had the right sign. Ten widths in GaN were within 11% on average, but their order was unreliable.", "cross_sections": "Missed badly. 30 of 44 got a value. The 16 that release under three times their relaxation energy were off by a median factor of 10, and by up to 10⁵. The other 14 were off by a median factor of about 6,000, and by up to 10¹⁰ or more, nearly all too low, as were all 7 at attractive centres.", "barriers": "Missed. The cross-sections' own had a value for only 11, which missed by 0.02 eV on average, or as much as their size. Of the 16 classical barriers on the curves, 8 were under 0.1 eV, and the rest were 0.12 to 2.3 eV. So a high barrier or a small cross-section here doesn't show that the real capture is slow."}, "known_error": "A random sample, of 69 levels of 25 defects, was repeated in HSE06 in a cell about twice as large, at one k-point. In gaps over 2 eV the levels moved by 0.3% of the gap on average, the relaxation energies by 1.5% of their mean and the barriers by 5% of theirs. In narrower gaps those were 1.3%, 7% and 27%, the last mostly in a few cases. Cross-sections typically moved under twofold, but at worst by over 10⁵ (in Ge). By the later, fuller set of those repeats, about one in nine distances between the minima, and one in seven Huang–Rhys factors, moved by 10% or more. Searching 26 crossings in all coordinates changed their barriers by about 20% of their mean, and lowered 5 by over 0.1 eV. In a small cell, VASP's HSE06 repeated 172 sums of the two relaxation energies to 0.3% of their mean in the wider gaps, and to 0.5% in the narrower. In one more it ended in another electronic state, and was 55% higher. A barrier that rests on an extended curve is rough. Searching 61 defects again, with three times the random moves, found a lower state at 7 of their 183 stable charges (4%).", "definitions": "Q is the mass-weighted distance along the straight line from the higher charge's minimum (x = 0) to the lower's (x = 1). A charge's relaxation energy is its energy at the other's structure above its own minimum. Its phonon energy is from the cell's curvature along Q about that minimum, and its Huang–Rhys factor counts the phonons in its relaxation. A barrier on the curves is the least classical energy at which the two states meet, with the carrier at its band's edge. Tunnelling or a crossing off the line can make a real activation energy far lower, and a repulsive centre's field adds to it. Marcus's is (released − λ)²/4λ, for the mean relaxation energy λ, where the two are within twofold. A capture is inverted if it releases more than the final charge's relaxation energy. Light's energies are vertical ones, between the level and that band's edge. They're given where they lie in the gap and both charges keep the carrier on the defect, and don't show that it glows. A width is at half height, for a Gaussian. It takes one vibration along the line for all those in the cell, and so is narrower than they would give wherever soft and stiff ones both take part. A cross-section is for direct capture by many phonons alone, into one final structure, and is the coefficient over √(3kT/m), with the density-of-states mass. It leaves out capture through excited or hydrogen-like states, other vibrations, Auger capture and light, so a real one can be far larger. The carrier is taken to be in its band, though many oxides trap holes by themselves. A host's atom between the sites, with an empty site beside it, has sometimes just swung aside by about 1 Å, with its bonds whole. A small v is a vacancy.", "notes_with_values_in_HSE06_unless_they_name_another_method": ["In this host HSE06 traps a hole with no defect, about 0.24 eV from its band's edge. So a defect binds one only by as much as its level is deeper than that.", "Some of these results are doubtful; see the notes after them."], "band_gap_eV": {"HSE06": 4.21, "DD-r²SCAN": 5.54, "HISS": 5.39, "r²SCAN": 3.02}, "level_above_valence_band_eV": {"HSE06": 1.81, "DD-r²SCAN": 2.42, "HISS": 2.51, "r²SCAN": 0.67}, "distance_between_the_minima_u½Å": {"HSE06": 6.22, "DD-r²SCAN": 6.59, "HISS": 6.68, "r²SCAN": 5.88}, "longest_move_of_an_atom_Å": {"HSE06": 0.61, "DD-r²SCAN": 0.64, "HISS": 0.66, "r²SCAN": 0.58}, "part_of_each_relaxation_energy_from_ions_beyond_the_cell_eV": 0.3, "states": [{"charge": 4, "net_spin_μB": 0, "structure_in_HSE06": "One S lies between the sites, with 2 O at 1.59 Å and 1 Ga at 2.36 Å. A 3-fold site of O is empty, 1.19 Å from the S. Of the host's other atoms, these have drawn apart: O–Ga from 1.94 to 2.73 Å and O–Ga from 1.94 to 2.74 Å.", "relaxation_energy_eV": {"HSE06": 3.09, "DD-r²SCAN": 3.37, "HISS": 3.67, "r²SCAN": 2.1}, "phonon_energy_meV": {"HSE06": 67, "DD-r²SCAN": 70, "HISS": 72, "r²SCAN": 63}, "Huang_Rhys_factor": {"HSE06": 45.0, "DD-r²SCAN": 48.0, "HISS": 51.0, "r²SCAN": 32.0}}, {"charge": 3, "net_spin_μB": 1, "structure_in_HSE06": "One S lies 0.83 Å from a 3-fold site of O, with 1 O at 1.57 Å and 2 Ga at 2.36 to 2.52 Å. Of the host's other atoms, these have drawn apart: O–Ga from 1.94 to 2.90 Å.", "relaxation_is_a_rough_one_from_an_extended_curve_in": "HSE06, DD-r²SCAN, HISS and r²SCAN", "relaxation_energy_eV": {"HSE06": 2.56, "DD-r²SCAN": 2.81, "HISS": 2.87, "r²SCAN": 2.56}, "phonon_energy_meV": {"HSE06": 29, "DD-r²SCAN": 31, "HISS": 32, "r²SCAN": 29}, "Huang_Rhys_factor": {"HSE06": 81.0, "DD-r²SCAN": 84.0, "HISS": 84.0, "r²SCAN": 83.0}}], "electron_capture": {"reaction": "S_O(+4) + e⁻ → S_O(+3)", "centre": "attractive", "energy_released_eV": {"HSE06": 2.4, "DD-r²SCAN": 3.12, "HISS": 2.88, "r²SCAN": 2.35}, "barrier_rests_on_an_extended_curve_in": "HSE06, DD-r²SCAN, HISS and r²SCAN", "barrier_on_the_curves_eV": {"HSE06": 0.01, "DD-r²SCAN": 0.02, "HISS": 0.0, "r²SCAN": 0.01}, "Marcus's_barrier_eV": {"HSE06": 0.02, "DD-r²SCAN": 0.0, "HISS": 0.01, "r²SCAN": 0.0}, "no_cross_section": "No usable electron–phonon coupling was obtained."}, "hole_capture": {"reaction": "S_O(+3) + h⁺ → S_O(+4)", "centre": "repulsive", "energy_released_eV": {"HSE06": 1.81, "DD-r²SCAN": 2.42, "HISS": 2.51, "r²SCAN": 0.67}, "barrier_rests_on_an_extended_curve_in": "r²SCAN", "Marcus's_barrier_eV": {"HSE06": 0.09, "DD-r²SCAN": 0.04, "HISS": 0.04, "r²SCAN": 0.3}, "no_cross_section": "No usable electron–phonon coupling was obtained."}, "agreement_between_methods": {"the_level_lies": {"in the gap's lower half": "HSE06, DD-r²SCAN, HISS and r²SCAN"}, "the_lower_barrier_on_the_curves_is": {"the electron's": "HSE06, DD-r²SCAN, HISS and r²SCAN"}, "the_electron's_capture_is": {"not inverted": "HSE06 and r²SCAN", "inverted": "DD-r²SCAN and HISS"}, "the_hole's_capture_is": {"not inverted": "HSE06, DD-r²SCAN, HISS and r²SCAN"}, "range_of_λ_among_the_hybrids_as_percent_of_its_mean": 15}, "atoms_in_HSE06": {"orbital_that_takes_the_carrier": "By Löwdin's projections at x = 0.5 and one k-point, which can make like atoms differ, it has 46% on S1 (mostly p), 25% on O2 (mostly p) and 9% on O1 (mostly p), and 1% on the half of the atoms that is furthest from the defect.", "bonds_and_near_distances_that_change_most_Å_from_+4_to_+3": ["O2–S1 1.588 → 2.704", "O2–Ga7 2.728 → 1.975", "Ga1–S1 3.013 → 2.516", "Ga6–O2 2.408 → 1.955", "Ga4–S1 2.795 → 3.114", "Ga5–S1 2.797 → 2.941"], "columns": "atom | place at x = 0, in Å from the defect's middle | move to x = 1, in Å | moments at x = 0 and 1, in μB | Bader charges likewise", "nearest_atoms": ["S1 | -0.53 0.00 0.28 | 0.43 0.34 -0.12 | 0.00 0.54 | 1.24 0.54", "O1 | -1.49 1.21 0.63 | 0.07 -0.12 -0.11 | 0.00 0.17 | -1.31 -1.26", "O2 | -1.50 -1.21 0.64 | -0.38 -0.31 0.35 | 0.00 0.07 | -1.31 -1.30", "Ga1 | 0.97 1.69 -1.72 | -0.01 0.00 0.04 | 0.00 0.02 | 2.01 1.99", "Ga2 | 0.97 -1.70 -1.71 | -0.04 0.01 0.04 | 0.00 0.01 | 2.01 2.00", "Ga3 | 1.08 0.00 2.01 | 0.09 0.01 0.12 | 0.00 0.01 | 1.88 1.90", "Ga4 | -2.41 -1.54 -1.10 | 0.04 -0.01 0.29 | 0.00 0.01 | 1.98 1.98", "Ga5 | -2.40 1.54 -1.11 | -0.04 -0.04 -0.06 | 0.00 0.00 | 1.98 1.98", "Ga6 | -2.39 0.00 2.52 | 0.07 -0.15 -0.21 | 0.00 0.00 | 2.02 2.04", "O3 | 0.54 2.98 -0.35 | 0.01 0.06 0.02 | 0.00 0.05 | -1.32 -1.31", "Ga7 | -2.26 -3.22 2.31 | 0.04 0.12 -0.18 | 0.00 0.00 | 2.03 2.05"]}, "curves_in_HSE06": {"columns": "x | Q in u½Å | the cell's energy in eV above its own minimum, of S_O(+4) | of S_O(+3). Brackets mark a point that the curve leaves out, as one charge's electrons are changing their state there or before it, and a dash one that wasn't obtained.", "points": ["-0.28 | -1.74 | 2.665 | (4.536)", "-0.22 | -1.38 | 1.449 | (3.316)", "-0.16 | -0.98 | 0.622 | (2.485)", "-0.12 | -0.73 | 0.314 | (2.173)", "0.00 | 0.00 | 0.000 | (1.840)", "0.17 | 1.04 | 0.336 | 1.479", "0.33 | 2.07 | 0.975 | 0.953", "0.50 | 3.11 | 1.624 | 0.548", "0.67 | 4.15 | 2.155 | 0.269", "0.83 | 5.19 | 2.528 | 0.082", "1.00 | 6.22 | 2.788 | 0.000", "1.23 | 7.67 | (3.272) | 0.280", "1.33 | 8.27 | (3.649) | 0.629", "1.46 | 9.08 | (4.473) | 1.443", "1.58 | 9.84 | (5.680) | 2.653"]}, "host_crystal": {"primitive_cell_Å": ["0.0000 3.0398 0.0000", "-1.3888 0.0000 5.6410", "6.1283 -1.5199 0.0022"], "supercell_matrix": [[-2, -2, -1], [-4, 1, 0], [1, -1, -2]], "nearest_image_Å": 12.6, "means_over_directions_in_r²SCAN": {"optical_permittivity": 3.78, "static_permittivity": 11.0, "mean_longitudinal_optical_phonon_meV": 80}, "masses_of_one_band_and_valley_in_HSE06": {"electron": {"density_of_states": 0.27, "harmonic_mean": 0.27}, "hole": {"density_of_states": 3.7, "harmonic_mean": 3.6}}}, "notes_on_the_results": {"notes_with_values_in_HSE06_unless_they_name_another_method": ["This S_O(+4) lies 0.05 eV above the lowest that was found at that charge. The level between the two charges' lowest states is at 1.86 eV from the valence band's edge.", "In S_O(+4), S has left its site.", "The search for starts, in HSE06 or r²SCAN, met a state well under its own lowest S_O(+4), at this charge or another, in which the host had rearranged further or another defect had formed. That state wasn't taken as a start.", "At the other charge's structure S_O(+4) has a lower electronic state than the one whose values are given: by 0.11 eV in HSE06 (net spin 0 μB), 0.17 eV in DD-r²SCAN (net spin 2 μB), 0.14 eV in HISS (net spin 2 μB) and 0.16 eV in r²SCAN (net spin 0 μB).", "S_O(+3) is never the lowest charge (a negative U), by at least 0.65 eV: +4 and +2 are equal at 1.20 eV from the valence band's edge.", "When the lowest S_O(+4) was given an electron, it relaxed to a state 0.52 eV above the lowest S_O(+3).", "In HSE06, DD-r²SCAN and HISS an atom moves by over 0.6 Å, so one straight vibration describes the change only roughly.", "In r²SCAN the relaxation energy of S_O(+4) is from a calculated point that the curves leave out, where the carrier has partly spread. The extended curve passes above it, at 3.89 eV, since the spreading lowers that point and the extension can overshoot, so the hole's barrier is rough.", "In r²SCAN the curves leave out one or more points at or between the minima, from where the energy or slope breaks from their trend, so barriers beyond that are less sure."]}, "run_times": ["HSE06 relaxation and search for lower electronic states in our DFT code, 4 runs (170 atoms): 20 to 39 s each on one H100.", "HSE06 in our DFT code: both charges' relaxations, the points of both curves, and the searches for lower electronic states (170 atoms): 252 s on one H100.", "HSE06 relaxation of the perfect supercell, and band edges in the primitive cell, in our DFT code (170 atoms): 19 s on one H200.", "DD-r²SCAN in our DFT code: both charges' relaxations, the points of both curves, and the searches for lower electronic states (170 atoms): 552 s on one H100.", "DD-r²SCAN relaxation of the perfect supercell, and band edges in the primitive cell, in our DFT code (170 atoms): 17 s on one H200.", "HISS in our DFT code: both charges' relaxations, the points of both curves, and the searches for lower electronic states (170 atoms): 359 s on one H100.", "HISS relaxation of the perfect supercell, and band edges in the primitive cell, in our DFT code (170 atoms): 51 s on one H200.", "r²SCAN in our DFT code: both charges' relaxations, the points of both curves, and the searches for lower electronic states (170 atoms): 1,045 s on 32 vCPUs (AMD EPYC 9755).", "r²SCAN relaxation of the perfect supercell, and band edges in the primitive cell, in our DFT code (170 atoms): 20 s on 32 vCPUs (AMD EPYC)."]}